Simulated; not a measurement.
{"formula": "Rb2(O2)F2", "space_group": "P2_1/c", "property": "refractive index and optical absorption", "method": {"name": "r²SCAN by independent particles, moved to HSE06's gap, without excitons, local fields, phonons or spin–orbit coupling", "program": "dft", "known_error": "We have no test on magnets, and in our tests on 54 other crystals with direct gaps over 1.2 eV, it missed the refractive index measured below the gap by 3% on average."}, "notes": ["In a magnet one shift for all transitions is crude, and those within an ion's own shell, which colour many such crystals, are missing.", "The onsets share the error of HSE06's gap. We have no test on such magnets, and in our tests on 44 magnetic insulators of 3d metals HSE06 missed the measured gap by 0.7 eV on average.", "Coordinates of k are in the reciprocal axes of the conventional cell.", "The remaining notes are on the crystal's structure and ground state.", "Where the moments lie on non-metals, the gap in r²SCAN can be far narrower than a hybrid functional's.", "r²SCAN can choose the wrong magnetic order, or give one to a crystal that really has none."], "caution": "The crystal's structure or ground state is in some doubt; see the notes after the results.", "structure": {"cell": {"a": 8.986, "b": 3.889, "c": 7.868, "beta": 103.94}, "sites": [["Rb", "4e", 0.1633, 0.2496, 0.1699], ["O", "4e", 0.5, 0.5374, 0.4258], ["F", "4e", 0.1534, 0.7494, 0.9173]], "relaxed_in": "r²SCAN", "starting_structure": "a calculated one from the Alexandria database"}, "values": {"refractive_index_at_long_wavelengths": 1.38, "electronic_permittivity": 1.92, "refractive_index_at_589_nm": 1.39, "refractive_index_at_589_nm_by_polarisation": {"along b": 1.36, "perpendicular to the bc plane": 1.37, "along c": 1.44}, "birefringence_at_long_wavelengths": 0.075, "birefringence_at_589_nm": 0.078, "abbe_number": 60, "onset_of_direct_absorption_at_1_per_μm_eV": 3.81, "onset_above_band_gap_eV": 0.24, "onset_of_direct_absorption_at_10_per_μm_eV": 9.29, "direct_absorption_at_589_nm_per_μm": 0, "efficiency_of_an_ideal_solar_cell_0.5_μm_thick_by_direct_absorption_percent": 0.4}, "ground_state": {"method": "r²SCAN", "program": "dft", "energy_above_hull_meV_per_atom": 49, "magnetic_order": "ferromagnetic", "kind_of_order_is_decided_in_this_method": false}, "notes_on_the_results": {"notes": ["Every transition is moved up by 1.73 eV, which makes the least direct gap 3.61 eV, as in HSE06. The band gap in HSE06 is 3.57 eV, and without phonons nothing is absorbed between the two.", "The transition across r²SCAN's least direct gap, at a point near k = (0.44, 0.44, −0.08), is forbidden or nearly so: its Kane energy 2|p|²/m is under 0.01 eV. No transition at that point up to 3.0 eV higher has a mean Kane energy of 1 eV.", "Some polarisation reaches 1 per μm at 3.74 eV, and at 4.01 eV all of them do, a spread of 0.26 eV. The first polarisation lies nearly perpendicular to the bc plane and the last along c, 84° apart.", "Up to 11 eV, the mean ε₂, smoothed by 0.1 eV, has peaks of 0.22 at 4.0 eV and 3.4 at 9.5 eV.", "The remaining notes are on the crystal's structure and ground state.", "The magnetic order is undecided, since the lowest states are too close to rank with confidence."]}, "run_times": {"this_property": ["HSE06 single point with band energies (12 atoms, 30 k-points, bands at 8 k-points, spin-polarised): 39 s on 16 vCPUs (Intel Xeon).", "r²SCAN single point with independent-particle optics (12 atoms, 192 k-points, 96-point k-mesh for the optics, 97 bands, k·p interpolation between the k-points, spin-polarised): 25 s on 16 vCPUs (Intel Xeon).", "r²SCAN single point with independent-particle optics (12 atoms, 192 k-points, 1 k-point for the optics, 21 empty bands, spin-polarised): 46 s on 16 vCPUs (Intel Xeon).", "Together these used 29 vCPU-minutes."]}}